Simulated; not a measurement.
{"formula": "RaNb2O6", "space_group": "P2_1/c", "property": "refractive index and optical absorption", "method": {"name": "r²SCAN by independent particles, moved to HSE06's gap, without excitons, local fields, phonons or spin–orbit coupling", "program": "dft", "known_error": "In our tests on 54 crystals with direct gaps over 1.2 eV, it missed the refractive index measured below the gap by 3% on average, while Abbe numbers were about a quarter too high, and absorption near the edge was often only half the measured."}, "notes": ["The onsets share the error of HSE06's gap. In our tests on 35 oxides of early transition metals to which it gave over 4 eV, HSE06's gap was always wider than the measured one, mostly an edge of absorption, by 1.0 eV on average.", "The remaining notes are on the crystal's structure and ground state.", "Nearly all the compounds of Ra from which the hull is built are copies of like elements' compounds, so a missing competing phase is likelier than usual.", "In a wide-gap oxide of Ti, V, Nb, Ta, Mo or W, the gap in r²SCAN is typically 0 to 15% below the measured edge of absorption, by our tests."], "values": {"refractive_index_at_long_wavelengths": 2.13, "electronic_permittivity": 4.55, "refractive_index_at_589_nm": 2.19, "refractive_index_at_589_nm_by_polarisation": {"along b": 2.16, "along c": 2.16, "perpendicular to the bc plane": 2.25}, "birefringence_at_long_wavelengths": 0.076, "birefringence_at_589_nm": 0.092, "abbe_number": 27, "onset_of_direct_absorption_at_1_per_μm_eV": 4.8, "onset_above_band_gap_eV": 0.7, "onset_of_direct_absorption_at_10_per_μm_eV": 5.03, "direct_absorption_at_589_nm_per_μm": 0, "efficiency_of_an_ideal_solar_cell_0.5_μm_thick_by_direct_absorption_percent": 0.0}, "structure": {"cell": {"a": 4.015, "b": 6.145, "c": 10.484, "beta": 90.43}, "sites": [["Ra", "2a", 0, 0, 0], ["Nb", "4e", 0.4587, 0.043, 0.3495], ["O", "4e", 0.0003, 0.5741, 0.154], ["O", "4e", 0.4987, 0.6288, 0.6998], ["O", "4e", 0.503, 0.1942, 0.534]], "relaxed_in": "r²SCAN", "starting_structure": "a guess, made by putting other elements into another crystal's structure, with its cell estimated from like compounds, by learned potentials and a fit to DFT's volumes"}, "ground_state": {"method": "r²SCAN", "program": "dft", "energy_above_hull_meV_per_atom": 0, "magnetic_order": "none"}, "notes_on_the_results": {"notes": ["Every transition is moved up by 0.98 eV, which makes the least direct gap 4.61 eV, as in HSE06. The band gap in HSE06 is 4.11 eV, and without phonons nothing is absorbed between the two.", "The transition across r²SCAN's least direct gap, at Γ, is forbidden or nearly so: its Kane energy 2|p|²/m is under 0.01 eV. The first transition at that point whose mean Kane energy is 1 eV or more lies 0.47 eV higher.", "Some polarisation reaches 1 per μm at 4.75 eV, and at 4.92 eV all of them do, a spread of 0.17 eV. The first polarisation lies at 43° from c and the last along b, 90° apart.", "Up to 12 eV, the mean ε₂, smoothed by 0.1 eV, has peaks of 8.2 at 6.6 eV and 5.0 at 10.0 eV."]}, "run_times": {"this_property": ["HSE06 single point with band energies (18 atoms, 24 k-points, bands at 4 k-points): 13 s on 16 vCPUs (AMD EPYC).", "r²SCAN single point with independent-particle optics, 2 runs (18 atoms, 60 k-points): 37 s (1 k-point for the optics, 62 empty bands) and 10 min (86 empty bands, k·p interpolation between the k-points) on 4 vCPUs (Intel Xeon).", "Together these used 47 vCPU-minutes."]}}